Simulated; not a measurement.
{"formula": "Ti2TaO6", "space_group": "P4_2nm", "property": "refractive index and optical absorption", "method": {"name": "r²SCAN+U by independent particles, moved to HSE06's gap, without excitons, local fields, phonons or spin–orbit coupling", "program": "dft", "known_error": "We have no test on magnets, and in our tests on 54 other crystals with direct gaps over 1.2 eV, it missed the refractive index measured below the gap by 3% on average."}, "notes": ["Those differ slightly, which adds to the error of any difference between the runs, and can by itself fail a check.", "In a magnet one shift for all transitions is crude, and those within an ion's own shell, which colour many such crystals, are missing.", "HSE06 can hold up moments and open a false gap in a compound that is really a metal, as many with one d electron or a mixed valence are.", "The onsets share the error of HSE06's gap. In our tests on seven magnetic oxides of Ti or V, HSE06's gap was 0.9 to 2.2 eV wider than the measured one.", "The remaining notes are on the crystal's structure and ground state.", "r²SCAN+U can choose the wrong magnetic order, or give one to a crystal that really has none.", "A U can give moments to a compound with one d electron that really has none, as it does the metal SrVO₃, and VO₂, whose ions really pair.", "With a U, an order of the d orbitals can distort a crystal far more than it really does."], "caution": "Some of these results are doubtful; see the notes after them.", "values": {"refractive_index_at_long_wavelengths": 2.4, "electronic_permittivity": 5.79, "refractive_index_at_589_nm": 2.71, "refractive_index_at_589_nm_by_polarisation": {"across c": 2.72, "along c": 2.68}, "birefringence_at_long_wavelengths": 0.282, "birefringence_at_589_nm": 0.054, "abbe_number": null, "onset_of_direct_absorption_at_1_per_μm_eV": 1.93, "onset_above_band_gap_eV": 0.28, "onset_of_direct_absorption_at_10_per_μm_eV": 2.01, "direct_absorption_at_589_nm_per_μm": 24, "efficiency_of_an_ideal_solar_cell_0.5_μm_thick_by_direct_absorption_percent": 20.2}, "structure": {"cell": {"a": 4.681, "c": 9.089}, "sites": [["Ti", "2a", 0, 0, 0], ["Ti", "2a", 0, 0, 0.329], ["Ta", "2a", 0, 0, 0.6606], ["O", "4c", 0.194, 0.194, 0.8296], ["O", "4c", 0.1996, 0.1996, 0.1551], ["O", "4c", 0.2028, 0.2028, 0.5028]], "relaxed_in": "r²SCAN+U (U = 1.4 eV on Ti)", "starting_structure": "a guess, made by putting other elements into another crystal's structure, and relaxing or resizing it with learned potentials"}, "ground_state": {"method": "r²SCAN+U", "program": "dft", "energy_above_hull_meV_per_atom": 1, "magnetic_order": "antiferromagnetic"}, "notes_on_the_results": {"notes": ["Every transition is moved up by 0.76 eV, which makes the least direct gap 1.73 eV, as in HSE06. The band gap in HSE06 is 1.66 eV, and without phonons nothing is absorbed between the two.", "The transition across r²SCAN+U's least direct gap is forbidden or nearly so: its Kane energy 2|p|²/m is under 0.01 eV. No transition at that point up to 3.0 eV higher has a mean Kane energy of 1 eV.", "Some polarisation reaches 1 per μm at 1.84 eV, and at 2.00 eV all of them do, a spread of 0.16 eV. By axis, it is first reached at 2.00 eV across c and 1.84 eV along c.", "Light of 589 nm lies above the direct gap, so the index there is the real part of a complex one, which we haven't tested and which can change fast with the wavelength. The mean index doesn't rise from 656 nm to 486, where it is 2.86 and 2.21, so it has no Abbe number.", "The mean indices, the absorption, its onsets and the efficiency are from n and k averaged over the three principal polarisations, whose permittivities are the eigenvalues of the complex tensor. The electronic permittivity is the mean of those eigenvalues in the static limit, and so needn't be the mean index squared. At 589 nm the three polarisations have indices of 2.68, 2.71 and 2.73, and coefficients 4πk/λ of 61, 6.3 and 5.7 per μm. Where the polarisations differ much, a real film or powder can be far from their mean, depending on its grains' size and orientation. Strong transitions at lower photon energies push at least one polarisation's ε₁ near or below zero there. Local fields and those transitions' lifetimes would move and weaken that resonance, so the values at this wavelength are only rough.", "Sunlight (AM1.5G) offers 23.8 mA/cm² above the band gap of 1.66 eV, of which a film 500 nm thick on a mirror, with no reflection at its front, absorbs 16.3 by direct transitions. With only the radiative loss of a perfect absorber with that gap, a film's efficiency would be 20.2%.", "The order of its spins splits polarisations that the given structure makes alike, so the spread of the onsets is unsure, and the birefringence may owe something to that order.", "The remaining notes are on the crystal's structure and ground state.", "The crystal's relaxation began in space group P4_2/mnm with 18 atoms in the primitive cell, and didn't keep that symmetry.", "The pattern of the opposed spins is in doubt, since the order that was lowest in rougher runs seems to lack a change of structure by which the ground state gained."]}, "run_times": {"this_property": ["HSE06 single point with band energies (36 atoms, 45 k-points, bands at 9 k-points, spin-polarised): 11 min on 32 vCPUs (Intel Xeon).", "PBEsol+U single point (36 atoms, 12 k-points, spin-polarised): 1.8 min on 4 vCPUs (Intel Xeon).", "PBEsol+U single point (36 atoms, 12 k-points, spin-polarised): 13 s on 16 vCPUs (Intel Xeon).", "PBEsol+U search for the lowest filling of the orbitals (36 atoms, 12 k-points, spin-polarised, light settings): 5.7 min on 4 vCPUs (Intel Xeon).", "HSE06 single point with band energies (36 atoms, 45 k-points, bands at 9 k-points, spin-polarised): 9.8 min on 32 vCPUs (Intel Xeon).", "r²SCAN+U single point with independent-particle optics, 2 runs (36 atoms, 108 k-points, spin-polarised): 3.7 min (1 k-point for the optics, 105 empty bands) and 2.3 h (153 empty bands, k·p interpolation between the k-points) on 16 vCPUs (Intel Xeon).", "Together these used 49 vCPU-hours."]}}